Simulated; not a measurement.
{"formula": "Lu2MoO6", "space_group": "C2/c", "property": "elastic stiffness", "method": {"name": "r²SCAN, from the stresses under strains of about 1% with the atoms relaxed, at 0 K", "program": "dft", "known_error": "In our tests of r²SCAN on semiconductors and insulators without moments, the bulk modulus was typically 6% from the measured one (167 crystals), and the shear modulus 4%, mostly too high (57)."}, "notes": ["The constants are the independent ones, in Voigt's notation, with x along a and y in the plane of a and b.", "The first three moduli are a polycrystal's, as Hill's means of Reuss's and Voigt's bounds, and they give the sound speeds and the Debye temperature. The hydrostatic bulk modulus is a single crystal's, in the limit of zero pressure. The minimum conductivity is Cahill's estimate of what vibrations alone would carry in the same solid fully disordered, at high temperature, and isn't the crystal's.", "An elastically stable crystal can still have unstable vibrations.", "The remaining notes are on the crystal's structure and ground state.", "The gap in r²SCAN is typically 20 to 30% too narrow, by our tests."], "caution": "The crystal's structure or ground state is in some doubt; see the notes after the results.", "structure": {"cell": {"a": 16.21, "b": 10.865, "c": 5.258, "beta": 108.73}, "sites": [["Lu", "4e", 0, 0.1055, 0.25], ["Lu", "4e", 0, 0.638, 0.25], ["Lu", "8f", 0.1663, 0.1164, 0.8761], ["Mo", "8f", 0.1553, 0.3616, 0.4375], ["O", "8f", 0.0706, 0.2338, 0.58], ["O", "8f", 0.0795, 0.4705, 0.487], ["O", "8f", 0.0913, 0.0207, 0.0793], ["O", "8f", 0.1065, 0.2809, 0.1261], ["O", "8f", 0.2281, 0.2961, 0.7456], ["O", "8f", 0.2384, 0.4493, 0.3623]], "relaxed_in": "r²SCAN", "starting_structure": "a calculated one from the Materials Project"}, "values": {"bulk_modulus_GPa": 138, "shear_modulus_GPa": 57.6, "young_modulus_GPa": 152, "poisson_ratio": 0.32, "elastically_stable": true, "elastic_constants_GPa": {"C11": 226, "C12": 83.5, "C13": 101, "C22": 227, "C23": 83.7, "C33": 265, "C44": 51.4, "C55": 69.5, "C66": 36.3, "C15": 26.1, "C25": 1.2, "C35": 3.7, "C46": 10.5}, "density_g_per_cm3": 8.21, "hydrostatic_bulk_modulus_GPa": 136, "bulk_modulus_bounds_GPa": [136, 139], "shear_modulus_bounds_GPa": [53.9, 61.4], "universal_anisotropy_index": 0.71, "bulk_over_shear_modulus": 2.39, "young_moduli_along_x_y_z_GPa": [165, 185, 208], "linear_compressibilities_along_x_y_z_per_TPa": [2.71, 2.72, 1.9], "longitudinal_sound_speed_km_per_s": 5.12, "transverse_sound_speed_km_per_s": 2.65, "mean_sound_speed_km_per_s": 2.97, "debye_temperature_K": 384, "minimum_lattice_thermal_conductivity_W_per_m_K": 1.1}, "ground_state": {"method": "r²SCAN", "program": "dft", "energy_above_hull_meV_per_atom": 0, "magnetic_order": "none"}, "notes_on_the_results": {"notes": ["The remaining notes are on the crystal's structure and ground state.", "Learned potentials relaxed some other structures of this formula and put them higher, and DFT didn't calculate them, so one may still be lower."]}, "run_times": {"this_property": ["r²SCAN relaxation in a fixed cell for the elastic constants, 5 runs (36 atoms, 45 k-points): from 29 s (6 steps) to 86 s (7 steps) on 16 vCPUs, summing to 4.6 min.", "r²SCAN relaxation in a fixed cell for the elastic constants, 2 runs (36 atoms, 45 k-points, 6 steps): 1.9 to 3.1 min each on 4 vCPUs (Intel Xeon 6975P-C).", "r²SCAN relaxation in a fixed cell for the elastic constants, 2 runs (36 atoms, 45 k-points): 4 s (4 steps) and 5 s (7 steps) on one H100 GPU.", "Together these used 94 vCPU-minutes and 9 s of an H100."]}}